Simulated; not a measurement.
{"formula": "Cs2Pu3RuO12", "space_group": "C2/m", "property": "effective masses", "method": {"name": "r²SCAN without spin–orbit coupling or phonons, as the bare bands' conductivity masses, averaged over each edge's carriers at 300 K", "program": "The DFT code and BoltzTraP2 26.3.1"}, "notes": ["A carrier's mass is the harmonic mean over directions.", "The distance to the next band is the least at one k-point, among the states within 0.1 eV of the edge.", "A density-of-states mass is that of one band with both spins which would hold as many carriers.", "The moments are held in their order, which a real crystal may have lost at 300 K. Another order, even of nearly the same energy, can halve or double a heavy mass.", "Values are capped at 50 mₑ. A heavier mass is only rough, and the interpolation's noise can make it far too light.", "In reality an actinide's 5f bands are much changed by spin–orbit coupling and by correlation, which are left out, so the figures for any edge that is made of them are only a rough guide.", "Coordinates of k are in the reciprocal axes of the conventional cell.", "The remaining notes are on the crystal's structure and ground state.", "A partly filled 5f shell has several states in r²SCAN, and a calculation can end in one that is up to 0.1 eV per atom above the lowest, with another gap and another ranking of the magnetic orders. An order of the 5f electrons can distort a crystal far more here than it really does: in our tests it strained a cubic one by 3.5%.", "r²SCAN puts the filled 5f levels of plutonium too high and the empty ones too low, so the real gap may be much wider than r²SCAN's, as it was by 1.5 to 2 eV in our tests of three dioxides.", "r²SCAN can choose the wrong magnetic order, or give one to a crystal that really has none."], "caution": "Some of these results are doubtful; see the notes after them.", "values": {"electron_mass_mₑ": 2.0, "electron_masses_by_direction_mₑ": {"at 11° from c": 1.1, "along b": 2.6, "at 11° from the normal to the bc plane": 4.9}, "electron_density_of_states_mass_mₑ": 1.4, "effective_density_of_conduction_states_at_300_K_per_cm3": 4e+19, "conduction_bottom_at": "zone-boundary point k = (1, 0, −0.5)", "distance_to_the_next_conduction_band_of_its_spin_eV": 0.12, "distance_to_the_conduction_bottom_of_the_other_spin_eV": 0.16, "hole_mass_mₑ": 4.1, "hole_masses_by_direction_mₑ": {"along b": 1.9, "at 22° from the normal to the ab plane": 5.6, "at 2° from [10−1]": "over 50"}, "hole_density_of_states_mass_mₑ": 3.6, "effective_density_of_valence_states_at_300_K_per_cm3": 1.7e+20, "valence_top_at": "Γ", "distance_to_the_next_valence_band_of_its_spin_eV": 0.3, "distance_to_the_valence_top_of_the_other_spin_eV": 1.08}, "structure": {"cell": {"a": 13.035, "b": 7.816, "c": 7.411, "beta": 122.83}, "sites": [["Cs", "4i", 0.379, 0, 0.1435], ["Pu", "2a", 0, 0, 0], ["Pu", "4f", 0.25, 0.25, 0.5], ["Ru", "2c", 0, 0, 0.5], ["O", "4i", 0.0614, 0, 0.8117], ["O", "4i", 0.3194, 0, 0.5509], ["O", "8j", 0.1163, 0.1747, 0.5625], ["O", "8j", 0.1354, 0.2042, 0.1918]], "relaxed_in": "r²SCAN", "starting_structure": "a calculated one from the Alexandria database"}, "ground_state": {"method": "r²SCAN", "program": "dft", "energy_above_hull_meV_per_atom": 75, "magnetic_order": "ferromagnetic"}, "notes_on_the_results": {"notes": ["Holes, whose edge lies at Γ: 1.88 mₑ along b, 5.59 at 22° from the normal to the ab plane and 75 at 2° from [10−1], with a harmonic mean of 4.14. Their density-of-states mass, that of one band with both spins which would hold as many carriers as all their valleys do, is 3.64 mₑ. At the edge's own wavevector, the next band of its spin lies 0.42 eV lower. Among the states within 0.1 eV of the edge, that vertical distance falls to about 0.30 eV. The other spin's edge lies about 1.08 eV lower.", "HSE06 puts the valence top at zone-boundary point k = (0, 0, 0.5), so the holes' masses may differ from these.", "The gap of these bands, 0.26 eV, is well under HSE06's, 1.79, but HSE06 can overstate the gaps of such compounds, so either may be the nearer.", "The real crystal may be a metal, without these band edges.", "The remaining notes are on the crystal's structure and ground state.", "The crystal's relaxation began in space group R-3m with 18 atoms in the primitive cell, and didn't keep that symmetry.", "The ground state's moments on plutonium are the spins alone, without the orbital moments that spin–orbit coupling brings. The real moments on plutonium, and their order, may be quite different, or they may vanish.", "The ground state leaves out spin–orbit coupling, which is strong on Ru, and can change or remove the moments, and with them the order and any gap.", "A further run with spin–orbit coupling ended with markedly other moments than the ground state's, which may or may not be the coupling's doing."], "on_the_method": {"known_error": "We have no test on magnets or on bands as narrow as its holes', whose masses depend strongly on the functional, and whose real carriers often hop as small polarons."}}, "run_times": {"this_property": ["r²SCAN single point with band energies, 5 runs (18 atoms, 5×5×5 k-mesh, spin-polarised): from 4.7 min (bands at 242 k-points) to 6.5 min (bands at 286 k-points) on 16 vCPUs (Intel Xeon), summing to 27 min.", "BoltzTraP2, band interpolation and Boltzmann transport (18 atoms, 9 bands, 548 irreducible k-points): 7 s on 4 vCPUs (Intel Xeon).", "Together these used 7.2 vCPU-hours."]}}